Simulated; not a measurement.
{"formula": "NaLuPdO3", "space_group": "C2/m", "property": "spin–orbit splittings at the band edges", "method": {"name": "r²SCAN with spin–orbit coupling", "program": "dft", "known_error": "In our tests on 11 semiconductors with no atom heavier than tellurium, r²SCAN's split-off energies were typically 5% under the measured ones (in Carrier and Wei, arXiv:cond-mat/0403409), while its gaps are usually too narrow, and its spin splittings have had only one test against measurement (Sakano et al., arXiv:1205.3005)."}, "notes": ["The bands, and so the gap, were made self-consistent with spin–orbit coupling, with no atom moved.", "The crystal has an inversion, which with time reversal keeps every level twofold, so no band's spins are split.", "r²SCAN puts lutetium's filled 4f level too high, so it may form the valence top here or mix into it, where a real crystal's doesn't.", "Coordinates of k are in the reciprocal axes of the conventional cell."], "caution": "The crystal's structure or ground state is in some doubt; see the notes after the results.", "structure": {"cell": {"a": 12.6, "b": 3.819, "c": 6.594, "beta": 104.91}, "sites": [["Na", "4i", 0.1527, 0, 0.0728], ["Lu", "4i", 0.1504, 0, 0.5824], ["Pd", "4i", 0.4954, 0, 0.7568], ["O", "4i", 0.005, 0, 0.296], ["O", "4i", 0.3271, 0, 0.6437], ["O", "4i", 0.3397, 0, 0.2073]], "relaxed_in": "r²SCAN", "starting_structure": "a guess, made by putting other elements into a structure that a learned potential had relaxed, and scaling its cell"}, "values": {"r²SCAN_gap_without_the_coupling_eV": 0.95, "r²SCAN_gap_with_the_coupling_eV": 0.94, "valence_top_at": "near k = (0.6, 0.26, −0.01)", "conduction_bottom_at": "Γ", "valence_spin_splitting_meV": 0, "valence_spin_splitting_coefficient_α_eV_Å": 0, "conduction_spin_splitting_meV": 0, "conduction_spin_splitting_coefficient_α_eV_Å": 0}, "ground_state": {"method": "r²SCAN", "program": "dft", "energy_above_hull_meV_per_atom": 110, "magnetic_order": "none"}, "notes_on_the_results": {"notes": ["Without the coupling, neither edge is a threefold level that lies clear of the other bands, so no split-off energy is given.", "The remaining notes are on the crystal's structure and ground state.", "In our tests on compounds of Rh, Ir, Pd, Pt or Au with oxygen or a halogen, so narrow a gap in r²SCAN was typically 45 to 65% narrower than HSE06's, which may itself be too wide."]}, "run_times": {"this_property": ["r²SCAN+SOC single point with band energies (12 atoms, 108 k-points, with a search for the band edges over many further k-points): 9 s on 16 vCPUs (AMD EPYC)."]}}